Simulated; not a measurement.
{"series": "Ir(EtCp)(chd)* → Ir(cyclo[C(CHCH3)CHCHCHCH])(chd)* + H* (EtCp is ethylcyclopentadienyl, C7H9) (chd is 1,3-cyclohexadiene, C6H8) on Ir(211)", "what_changes": "the layer that covers the face", "about": "These values are gathered from the members' own records, and the series may have further members that aren't given here. A pair of members is compared in the methods that have both. The methods disagree on it if two put it in opposite orders, each by more than any stated margin, and it's otherwise too close to tell if one is within that margin. Signs are counted likewise. A percentage is null where the mean size is within the margin. Agreement between methods doesn't show that they're right.", "quantities": [{"quantity": "the top above the free molecule, in eV", "methods_and_checks": ["Plane-wave PAW DFT. rev-vdW-DF2 made the structures and vibrations, from starts that learned potentials proposed, and r²SCAN+rVV10, optB88-vdW and RPBE are single points on those structures. optB88-vdW is close kin to rev-vdW-DF2, so their agreement shows little. RPBE has no dispersion, so it binds large fragments too weakly, to the slab and to each other. A star marks what is adsorbed. Energies are electronic, with no zero-point energy unless they say so. PET-MAD ran with D3 dispersion. A covered cell keeps its whole layer, and no barrier to getting through that is counted. Against 15 barriers of small molecules on Ru, Rh, Ir and NiAl, derived from measurements (three are those of functionals that match molecular beams, one of them RPBE), the mean absolute error was 0.41 eV (46% of the mean size) in rev-vdW-DF2, 0.50 (55%) in r²SCAN+rVV10, 0.35 (39%) in optB88-vdW and 0.16 (18%) in RPBE. On average rev-vdW-DF2 put the 7 from the gas 0.56 eV (77%) too low, the 5 splittings on the surface 0.29 eV (31%) too low and the 3 recombinations 0.28 eV (22%) too high. In rev-vdW-DF2, 29 differences between them of over 0.2 eV (0.87 on average) were 58% off, and 86% had the right sign. So rev-vdW-DF2 missed our pass mark (0.2 eV and 25%, with differences under 50% off and 85% right in sign). RPBE met it. Trends between faces are barely tested. No measured case had a halogen, a precursor or a large ligand, or was on Mo or a silicide. That check is of clean faces. Among spectators only two values were checked, water's binding among O on Ru and CO's barrier to burning among O on Rh (with 0.44 of a layer, against the measured 0.5), and the mean absolute error was 0.18 eV (20% of the mean size) in rev-vdW-DF2, 0.33 (37%) in r²SCAN+rVV10, 0.18 (21%) in optB88-vdW and 0.27 (30%) in RPBE. These are too few for a pass."], "members": [{"member": "none", "note": "The saddle's mode hardly changes the reacting C–H distance, so it's mainly another motion, such as a turn, a slide or an approach to the slab.", "rev-vdW-DF2": -4.66, "r²SCAN+rVV10": -5.43, "optB88-vdW": -4.47, "RPBE": -1.51}, {"member": "(EtCp)*, 3 in the cell, or 1.6 a nm² (EtCp is ethylcyclopentadienyl, C7H9)", "note": "Its own record lists doubts.", "rev-vdW-DF2": -2.24, "r²SCAN+rVV10": -2.91, "optB88-vdW": -1.97, "RPBE": 2.5}, {"member": "H*, 10 in the cell, or 5.5 a nm²", "note": "Its own record lists doubts.", "rev-vdW-DF2": -2.83, "r²SCAN+rVV10": -3.59, "optB88-vdW": -2.57, "RPBE": 0.58}, {"member": "CO*, 14 in the cell, or 7.7 a nm²", "note": "Its own record lists doubts.", "rev-vdW-DF2": -1.2, "r²SCAN+rVV10": -2.05, "optB88-vdW": -1.01, "RPBE": 4.52}, {"member": "NH*, 14 in the cell, or 7.7 a nm²", "note": "Its own record lists doubts.", "rev-vdW-DF2": -0.91, "r²SCAN+rVV10": -1.66, "optB88-vdW": -0.77, "RPBE": 3.23}, {"member": "O*, 14 in the cell, or 7.7 a nm²", "note": "Its own record lists doubts.", "rev-vdW-DF2": -1.31, "r²SCAN+rVV10": -2.27, "optB88-vdW": -1.16, "RPBE": 2.87}], "agreement": {"margin": 0.05, "all methods but RPBE": {"on_each_member's_sign": {"agree": 6, "disagree": 0}, "on_each_pair's_order": {"agree": 15, "disagree": 0}}, "all methods": {"on_each_member's_sign": {"agree": 1, "disagree": 5}, "on_each_pair's_order": {"agree": 14, "disagree": 1}}, "r²SCAN+rVV10 against rev-vdW-DF2": {"on_each_member's_sign": {"agree": 6, "disagree": 0}, "on_each_pair's_order": {"agree": 15, "disagree": 0}, "mean_difference": -0.793, "mean_absolute_difference_as_percent_of_the_mean_size": 36.2, "mean_absolute_difference_in_changes_between_members_as_percent_of_their_mean_size": 7.2}, "optB88-vdW against rev-vdW-DF2": {"on_each_member's_sign": {"agree": 6, "disagree": 0}, "on_each_pair's_order": {"agree": 15, "disagree": 0}, "mean_difference": 0.2, "mean_absolute_difference_as_percent_of_the_mean_size": 9.1, "mean_absolute_difference_in_changes_between_members_as_percent_of_their_mean_size": 4.0}, "RPBE against rev-vdW-DF2": {"on_each_member's_sign": {"agree": 1, "disagree": 5}, "on_each_pair's_order": {"agree": 14, "disagree": 1}, "mean_difference": 4.22, "mean_absolute_difference_as_percent_of_the_mean_size": 192.7, "mean_absolute_difference_in_changes_between_members_as_percent_of_their_mean_size": 68.7}}}]}